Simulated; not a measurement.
{"formula": "Cu2CrO4", "space_group": "I4_1/amd", "property": "electric field gradients and quadrupole couplings", "method": {"name": "r²SCAN+U (U = 3 eV on Cu and 1 eV on Cr)", "program": "dft", "known_error": "In our tests on 74 crystals, none a known magnet or with a U, 83 quadrupole couplings lay typically 10% from the measured ones, but small ones can be far off, and in four salts with nearly degenerate d orbitals Fe's Mössbauer splittings were mostly 1.6 to 3 times too large."}, "notes": ["The gradients are for atoms at rest. Vzz is the tensor's principal value of largest size. A coupling is the size of eQVzz/h, for the isotope's tabulated quadrupole moment Q (Stone, IAEA, INDC(NDS)-0833, 2021).", "The gradients are those of the magnetic state, whose order, uneven filling of the orbitals or slight distortion can give a site a gradient or an asymmetry that the structure's symmetry forbids. Where it makes a site's atoms differ, the largest is given. An NQR line leaves out the hyperfine field of that order, which would split it.", "The remaining notes are on the crystal's structure and ground state.", "In our tests on ten oxides and oxychlorides of divalent Cu, the gap in r²SCAN with a U missed measured ones by 0.4 eV on average, and was from 1.0 too narrow to 0.4 too wide.", "r²SCAN+U can choose the wrong magnetic order, or give one to a crystal that really has none.", "With a U, an order of the d orbitals can distort a crystal far more than it really does."], "caution": "Some of these results are doubtful; see the notes after them.", "values": {"sites": {"Cu": {"Vzz_1e21_V_per_m2": -12.3, "asymmetry": 0.09, "Vzz_axis": "at 87° to its shortest bond (to O)", "isotope": "63Cu", "quadrupole_coupling_size_MHz": 65.7, "highest_NQR_line_MHz": 32.9}, "Cr": {"Vzz_1e21_V_per_m2": -1.36, "asymmetry": 0.0, "isotope": "53Cr", "quadrupole_coupling_size_MHz": 4.94, "highest_NQR_line_MHz": 2.47}, "O": {"Vzz_1e21_V_per_m2": 5.79, "asymmetry": 0.89, "isotope": "17O", "quadrupole_coupling_size_MHz": 3.58, "highest_NQR_line_MHz": 0.964}}}, "structure": {"origin_choice": 2, "cell": {"a": 5.591, "c": 9.481}, "sites": [["Cu", "8c", 0, 0, 0], ["Cr", "4b", 0, 0.25, 0.375], ["O", "16h", 0, 0.0057, 0.7359]], "relaxed_in": "r²SCAN+U (U = 3 eV on Cu and 1 eV on Cr)", "starting_structure": "a calculated one from the Open Quantum Materials Database"}, "ground_state": {"method": "r²SCAN+U", "program": "dft", "energy_above_hull_meV_per_atom": 97, "magnetic_order": "ferrimagnetic"}, "notes_on_the_results": {"notes": ["Among the atoms of Cu, Vzz lies along 4 different directions.", "By Löwdin's projections, Cu's d orbitals hold 9.31 electrons, and dxy + dx²−y² − (dxz + dyz)/2 − dz² is −0.59, with z along the axis of Vzz. These counts move charge from anions to cations, so they compare only between sites with like neighbours, and to about 0.03 electron. A positive imbalance makes Vzz more positive, but uneven p orbitals, which aren't counted, often outweigh it.", "Where the asymmetry is near 1, Vzz's sign and axis say little.", "The remaining notes are on the crystal's structure and ground state.", "The crystal's relaxation moved far from the starting structure.", "The crystal's relaxation began in space group Fd-3m with 14 atoms in the primitive cell, and didn't keep that symmetry.", "The electrons with a U may settle in several states, and this is the lowest that a search found in this cell."]}, "run_times": {"this_property": ["r²SCAN+U single point with electric field gradients, 2 runs (14 atoms, spin-polarised): 32 s (600 k-points) and 65 s (1,600 k-points) on 16 vCPUs (Intel Xeon).", "r²SCAN+U single point (14 atoms, 600 k-points, spin-polarised): 19 s on 16 vCPUs (AMD EPYC).", "Together these used 31 vCPU-minutes."]}}